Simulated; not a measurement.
{"formula": "Ag2CoScF7", "space_group": "Imma", "property": "refractive index and optical absorption", "method": {"name": "r²SCAN+U by independent particles, moved to HSE06's gap, without excitons, local fields, phonons or spin–orbit coupling", "program": "dft", "known_error": "We have no test on magnets, and in our tests on 54 other crystals with direct gaps over 1.2 eV, it missed the refractive index measured below the gap by 3% on average."}, "notes": ["In a magnet one shift for all transitions is crude, and those within an ion's own shell, which colour many such crystals, are missing.", "The onsets share the error of HSE06's gap. In our tests on 44 magnetic insulators of 3d metals, HSE06 missed the measured gap, mostly an edge of absorption, by 0.7 eV on average, and was usually too wide.", "The remaining notes are on the crystal's structure and ground state.", "In our tests on five chlorides and bromides, the gap in r²SCAN with a U was up to 1.5 eV too narrow. We have tested no fluoride, whose gap may be several eV too narrow.", "r²SCAN+U can choose the wrong magnetic order, or give one to a crystal that really has none."], "values": {"refractive_index_at_long_wavelengths": 1.6, "electronic_permittivity": 2.58, "refractive_index_at_589_nm": 1.62, "refractive_index_at_589_nm_by_polarisation": {"along a": 1.63, "along b": 1.62, "along c": 1.62}, "birefringence_at_long_wavelengths": 0.014, "birefringence_at_589_nm": 0.014, "abbe_number": 47, "onset_of_direct_absorption_at_1_per_μm_eV": 4.39, "onset_above_band_gap_eV": 1.3, "onset_of_direct_absorption_at_10_per_μm_eV": 5.87, "direct_absorption_at_589_nm_per_μm": 0, "efficiency_of_an_ideal_solar_cell_0.5_μm_thick_by_direct_absorption_percent": 0.3}, "structure": {"cell": {"a": 7.486, "b": 10.544, "c": 7.804}, "sites": [["Ag", "4a", 0, 0, 0], ["Ag", "4c", 0.25, 0.25, 0.25], ["Co", "4d", 0.25, 0.25, 0.75], ["Sc", "4b", 0, 0, 0.5], ["F", "4e", 0, 0.25, 0.8369], ["F", "8h", 0, 0.0941, 0.271], ["F", "16j", 0.1982, 0.1186, 0.5646]], "relaxed_in": "r²SCAN+U (U = 2.3 eV on Co)", "starting_structure": "a calculated one from the Materials Cloud three-dimensional crystals database, as copied in the data set Massive Atomic Diversity"}, "ground_state": {"method": "r²SCAN+U", "program": "dft", "energy_above_hull_meV_per_atom": 19, "magnetic_order": "antiferromagnetic"}, "notes_on_the_results": {"notes": ["Every transition is moved up by 0.99 eV, which makes the least direct gap 3.09 eV, as in HSE06. That is also its band gap.", "The transition across r²SCAN+U's least direct gap, at Γ, is forbidden or nearly so: its Kane energy 2|p|²/m is under 0.01 eV. No transition at that point up to 3.0 eV higher has a mean Kane energy of 1 eV.", "Direct absorption that is under 1 per μm, but can still matter in a thick piece, begins at the least direct gap of 3.09 eV.", "Some polarisation reaches 1 per μm at 4.02 eV, and at 4.54 eV all of them do, a spread of 0.52 eV. By axis, it is first reached at 4.52 eV along a, 4.54 eV along b and 4.02 eV along c.", "Up to 10 eV, the mean ε₂, smoothed, has a peak of 0.62 at 6.0 eV.", "Sunlight (AM1.5G) offers 1.4 mA/cm² above the band gap of 3.09 eV, of which a film 500 nm thick on a mirror, with no reflection at its front, absorbs 0.1. With only the radiative loss of a perfect absorber with that gap, a film's efficiency would be 0.3%."]}, "run_times": {"this_property": ["HSE06 single point with band energies (22 atoms, 3×3×3 k-mesh, bands at 1 k-point, spin-polarised): 66 s on 16 vCPUs (AMD EPYC).", "r²SCAN+U single point with independent-particle optics, 2 runs (22 atoms, 5×5×5 k-mesh, spin-polarised): 56 s (1 k-point for the optics, 52 empty bands) and 14 min (87 empty bands) on 16 vCPUs (AMD EPYC).", "Together these used 4.2 vCPU-hours."]}}